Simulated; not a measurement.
{"formula": "Au5GeBi", "space_group": "P4/mmm", "property": "relaxed structure and formation energy", "method": {"name": "r²SCAN", "program": "dft", "known_error": "On alloys and other crystals with few anions or none in our tests, it missed measured formation enthalpies by 0.05 eV per atom and volumes by 1.5% on average. Its competing phases and elements may have used any of our builds. Put on one zero, their energies agreed within 0.13 meV per atom in nine of ten, but about one magnetic run in fifty ended in another state."}, "notes": ["The values with spin–orbit coupling rest on a further run, with no atom moved. All the others leave it out. In our tests on four compounds of Pb, formation energies lay 0.12 eV per atom below measured enthalpies on average without the coupling, and 0.03 below with it.", "The hull is built from a list of measured and predicted phases of these elements, in the same method. Most of those were relaxed by a learned potential and then loosely by DFT, which in a few left the potential's cell as it was.", "In our tests the cohesive energies of 22 transition metals missed by 0.4 eV per atom on average, and a compound carries its elements' errors in proportion.", "Without spin–orbit coupling, which lowers free atoms of Tl, Pb, Bi and Po, the cohesive energy is too high.", "The states at the Fermi level are averaged over about 0.1 eV.", "A label such as Au1 counts that element's sites, in the structure's order.", "The formation energy is relative to fcc Au, diamond Ge and rhombohedral Bi.", "Our list of phases has no other structure of this formula, so none was compared."], "structure": {"cell": {"a": 4.094, "c": 8.586}, "sites": [["Au", "1a", 0, 0, 0], ["Au", "4i", 0, 0.5, 0.2451], ["Ge", "1c", 0.5, 0.5, 0], ["Bi", "1b", 0, 0, 0.5]], "relaxed_in": "r²SCAN", "before_relaxation": {"source": "a calculated one from the Alexandria database", "space_group": "P4/mmm", "cell": {"a": 4.181, "c": 8.523}, "sites": [["Au", "1a", 0, 0, 0], ["Au", "4i", 0, 0.5, 0.2447], ["Ge", "1c", 0.5, 0.5, 0], ["Bi", "1b", 0, 0, 0.5]]}}, "values": {"formation_energy_eV_per_atom": 0.144, "energy_above_hull_meV_per_atom": 147, "cohesive_energy_eV_per_atom": 3.18, "band_gap_eV": 0.0, "states_at_fermi_level_per_eV_per_atom": 0.43, "unenhanced_sommerfeld_coefficient_mJ_per_K2_per_mol_of_atoms": 1.01, "density_g_per_cm3": 14.61, "volume_Å3_per_atom": 20.56, "magnetic_order": "none", "formation_energy_with_spin_orbit_eV_per_atom": 0.171, "band_gap_with_spin_orbit_eV": 0.0, "states_at_fermi_level_with_spin_orbit_per_eV_per_atom": 0.46, "dimensions_of_bonding": 3, "is_polar": false, "nearest_neighbours_Å": {"Au–Au": 2.89, "Au–Ge": 2.89, "Au–Bi": 3.0}, "neighbours": {"Au1": "4 Ge at 2.89 Å and 8 Au at 2.94 Å [cuboctahedron]", "Au2": "6 Au (4 at 2.89 and 2 at 2.94 Å), 2 Ge at 2.94 Å and 2 Bi at 3.00 Å", "Ge": "12 Au (4 at 2.89 and 8 at 2.94 Å) [cuboctahedron]", "Bi": "8 Au at 3.00 Å"}, "lowest_mixture_of_other_formulas": [{"formula": "Au", "share_of_atoms": 0.571}, {"formula": "AuBi", "space_group": "P6_3/mmc", "share_of_atoms": 0.286, "formation_energy_eV_per_atom": -0.012, "structure_is_from": "Alexandria"}, {"formula": "Ge", "share_of_atoms": 0.143}], "energy_above_that_mixture_meV_per_atom": 147}, "notes_on_the_results": {"notes": ["DFT reaches this structure both by itself and after a learned potential has taken the relaxation's first steps. No distortion of lower symmetry was looked for, except any that an order of spins or orbitals brings, so the crystal may be unstable against one.", "No lower state came from starting with parallel spins."]}, "run_times": {"relaxation_and_ground_state": ["The learned potential PET-MAD, first guess at the structure, which DFT may not use (7 atoms): 12 s on 4 vCPUs (Intel Xeon).", "r²SCAN single point, 6 runs (7 atoms): from 7 s (216 k-points, light settings) to 13 s (216 k-points, spin-polarised, light settings) on 4 vCPUs (AMD EPYC), summing to 61 s.", "r²SCAN relaxation, 2 runs (7 atoms): 10 s (100 k-points, 5 steps) and 18 s (256 k-points, 9 steps) on 4 vCPUs (AMD EPYC).", "r²SCAN relaxation (7 atoms, 576 k-points, 5 steps): 12 s on 16 vCPUs (AMD EPYC).", "r²SCAN single point with band energies (7 atoms, 294 k-points, bands at 160 k-points): 17 s on 4 vCPUs (AMD EPYC).", "r²SCAN single point with density of states (7 atoms, 128 k-points, 1,024-point k-mesh for the density of states): 17 s on 4 vCPUs (AMD EPYC).", "r²SCAN+SOC single point with density of states (7 atoms, 128 k-points, 1,024-point k-mesh for the density of states): 16 s on 16 vCPUs (AMD EPYC).", "Together these used 16 vCPU-minutes."]}}